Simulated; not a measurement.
{"formula": "LiNbO3", "space_group": "R-3", "property": "point defect", "of": {"defect": "F on O's site"}, "method": {"name": "r²SCAN supercell at one k-point, searched from several starting structures in PBEsol, relaxed in VASP, given its energies by single points in our DFT code, corrected for its size, and set against HSE06's band edges", "program": "VASP 6.6.1 for the supercells' structures, with our DFT code for their energies, our DFT code for the band edges and the permittivity, and pydefect 0.10.1 for the correction", "known_error": "Twenty donors' levels were 0.15 eV from measured ones on average, but the seven deeper than 0.1 eV were 0.4 off and the worst 1.4; formation energies were 0.5 eV off for Schottky and Frenkel pairs, nearly all in halides, and a like calculation of neutral oxygen vacancies was 0.8 eV off. All those tests but the oxygen vacancies' had VASP's energies for the supercells, and not our DFT code's. The cells weren't relaxed again in our DFT code, which would usually change the energies only slightly. A capture's relaxation and emission peak are more sensitive to that."}, "notes": ["Charges from +1 to −1 were calculated, in a supercell of 80 atoms whose images lie 10.4 Å apart. There, at one mean-value k-point, away from Γ, VASP relaxed eleven defect structures with PBEsol, and then, with r²SCAN, the best at each charge that the defect held. A relaxation stops, often at its first step in the second functional, once it is predicted to gain under 4 meV more in the first or 8 meV in the second, and that gain is counted. One that runs out of steps may have up to 50 meV left. The size correction (after Kumagai and Oba) uses a static permittivity of 11 to 27 by axis.", "Only the nearest neighbours are listed, so longer bonds may be left out. In such a compound of Nb, HSE06's gap may be too wide as well as too narrow, and the levels' depths err with it. The edges' error also passes into the formation energies of charged states, and of those with a shallow or localised carrier.", "The remaining notes are on the crystal's structure and ground state.", "A real form can lie above another if it is made at high pressure or temperature. DFT can also misrank two forms, as r²SCAN puts rutile above anatase, and hcp Co above bcc.", "In a wide-gap oxide of Ti, V, Nb, Ta, Mo or W, the gap in r²SCAN is typically 0 to 15% below the measured edge of absorption, by our tests."], "caution": "Some of these results are doubtful; see the notes after them.", "values": {"host_band_gap_eV": 5.5, "stable_charges": [1, 0, -1], "transition_levels": [{"charges": "+1/0", "above_valence_band_eV": 4.23, "below_conduction_band_eV": 1.27, "kind": "electron localised at the defect"}, {"charges": "0/-1", "above_valence_band_eV": null, "below_conduction_band_eV": null}], "formation_energy_with_fermi_level_at_valence_band_top_eV": {"+1": -3.25, "0": 0.98, "-1": 5.88}, "formation_energy_with_fermi_level_in_mid_gap_eV": -0.51, "growth_for_these_energies": {"favours_the_defect": "most", "chemical_potentials_from_elements_at_0_K_eV": {"F": -4.46, "O": -3.42}, "in_equilibrium_with": ["solid Li₃NbO₄ from the Materials Project", "solid LiF from the Materials Project", "solid LiNbO₂ from the Materials Project"]}, "unpaired_electrons": {"+1": 0, "0": 1, "-1": 0}, "capture_of_a_carrier": {"charge_before": 0, "captures": "hole", "zero_phonon_line_eV": 4.23, "relaxation_energy_eV": 1.26, "mean_phonon_energy_meV": 64, "huang_rhys_factor": 19.6, "classical_barrier_to_nonradiative_capture_eV": 1.76, "emission_peak_if_radiative_eV": 2.98, "emission_width_at_300_K_eV": 0.73}}, "structure": {"cell": {"a": 5.209, "c": 14.218}, "sites": [["Li", "6c", 0, 0, 0.1432], ["Nb", "6c", 0, 0, 0.3562], ["O", "18f", 0.0289, 0.3173, 0.2556]], "relaxed_in": "r²SCAN", "starting_structure": "a measured one from the Crystallography Open Database"}, "ground_state": {"method": "r²SCAN", "program": "our DFT code", "energy_above_hull_meV_per_atom": 31, "magnetic_order": "none"}, "notes_on_the_results": {"notes": ["Aligned by the mean electrostatic potential, HSE06's valence-band top lies 0.72 eV below r²SCAN's, and its conduction-band bottom 0.42 eV above r²SCAN's, whose gap is 4.36 eV with the supercell's settings. Unless it is said below, a deep level stays put while those edges move, so its depth changes by that edge's shift.", "The formation energies and levels are from single points in our DFT code with r²SCAN, at the same k-point, on the structures that VASP relaxed: the perfect cell's and the defect's at charges of +1, 0 and −1, and also as the trapped electron distorts it. The elements' energies are our DFT code's too, as the chemical potentials are. The structures, the spins, the orbitals that decide which states count and the relaxation that follows a capture are VASP's. So are r²SCAN's own gap and band edges above, and the energy by which the perfect crystal traps a carrier, which therefore compares only roughly with the energies here.", "At the level (+1/0) the electron is localised on a pair of Nb that were 3.02 Å apart. Its energy is taken from the orbital that it fills, in the distorted cell with that orbital empty, since r²SCAN would spread it out, and moves with the conduction-band bottom from r²SCAN to HSE06. The level (0/−1) isn't settled, since if the localised electron comes out too deep, it comes out too near the conduction band. The crossing (+1/−1) doesn't depend on that, and lies 4.57 eV above the valence-band top.", "At a charge of +1, it has 2 Nb at 2.10 to 2.34 Å and 2 Li at 2.14 to 2.37 Å, where O had 2 Nb at 1.88 to 2.13 Å and 2 Li at 2.14 to 2.25 Å. At a charge of −1, it has 2 Li at 2.10 to 2.25 Å and 2 Nb at 2.26 Å, where O had 2 Nb at 1.88 to 2.13 Å and 2 Li at 2.14 to 2.25 Å. At a charge of 0 the defect has the localised electron. It is shared by two Nb, which close from 3.02 to 2.82 Å and hold 49% and 25% of its orbital.", "These energies put the crystal 4 meV per atom above its competing phases of other formulas, which is within the functional's error, so it is taken as level with them, which narrows the chemical potentials' range or fixes them.", "At a charge of 0 the defect can capture a hole from the valence-band top, which frees 4.23 eV. The atoms then move, by 2.3 amu^½ Å in mass-weighted distance, and give 1.26 eV to phonons, so the emission peaks at 2.98 eV. Of that relaxation, 0.41 eV is the correction for the cell's size, mostly for the ions' polarisation beyond it. The motion and its forces are only those within the cell. By the forces that set off that motion, the phonons' mean energy is 64 meV, and so the Huang–Rhys factor is 20. That makes the band 0.67 eV wide at half its height in the cold, and 0.73 eV at 300 K. The two states' parabolas cross 1.8 eV up, which is the classical barrier to capture without light. Any error in HSE06's gap passes into these energies. Stiff modes rule the phonons' mean energy, so the Huang–Rhys factor is a lower bound. The hole is taken from its band's edge, though by this method it first traps itself in this crystal, by 0.77 eV, which would lower the zero-phonon line by as much. In our tests in GaN, this method's emission peaks were 0.15 to 0.9 eV too low.", "By this method an electron also traps itself in the perfect crystal, by 0.84 eV, so no more than the rest of its depth binds it to the defect.", "These numbers aren't settled, and are only for information. Counted from the valence-band top, the runs put the level (0/−1) at 4.90 eV.", "F₂ and O₂ are taken as no richer than at 1000 K and 1 bar, and all else is at 0 K. With the Fermi level less than 3.25 eV above the valence-band top its energy is below zero, so it would form until it had pushed the Fermi level back.", "The remaining notes are on the crystal's structure and ground state.", "The crystal lies 31 meV per atom above another structure of this formula, a measured one (COD 2101175) in space group R3c."]}, "run_times": {"this_property": ["Our DFT code, r²SCAN single point, 6 runs: from 4 s (10 atoms, 98 k-points) to 87 s (80 atoms, 1 k-point, spin-polarised) on 4 vCPUs, summing to 3.9 min.", "Our DFT code, HSE06 single point with band energies (10 atoms, 4×4×4 k-mesh, bands at 3 k-points): 20 s on 16 vCPUs (AMD EPYC).", "Our DFT code, r²SCAN single point with band energies, 2 runs (10 atoms, 196 k-points): 6 s (bands at 4 k-points) and 14 s (bands at 18 k-points) on 4 vCPUs.", "Our DFT code, r²SCAN DFPT Γ-point phonons, permittivity and Born charges with their ground state (10 atoms, 98 k-points, further k-points of its own for the field's response): 13 s on 16 vCPUs (AMD EPYC).", "pydefect, finite-size charge corrections, 15 runs: 2 to 4 s each on 4 vCPUs, summing to 42 s.", "Its runs, timed or not, include those on the perfect crystal, and any on an element, but not those behind its hull of competing phases."]}}